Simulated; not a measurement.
{"formula": "KCu2NbS4", "space_group": "Ama2", "property": "relaxed structure and formation energy", "method": {"name": "r²SCAN", "program": "dft", "known_error": "On compounds other than oxides and halides in our tests, it missed measured formation enthalpies by 0.06 eV per atom and volumes by 1.6% on average. Its competing phases and elements may have used one too. Put on one zero, their energies agreed within 0.13 meV per atom in nine of ten, but about one magnetic run in fifty ended in another state."}, "notes": ["A learned potential took the relaxation's first steps, and DFT finished it. No distortion of lower symmetry was looked for, except any that an order of spins or orbitals brings, so the crystal may be unstable against one.", "The hull is built from a list of measured and predicted phases of these elements, in the same method. Most of those were relaxed by a learned potential and then loosely by DFT, which in a few left the potential's cell as it was.", "In our tests the cohesive energies of 22 transition metals missed by 0.4 eV per atom on average, and a compound carries its elements' errors in proportion.", "A label such as Cu1 counts that element's sites, in the structure's order.", "The formation energy is relative to bcc K, fcc Cu, bcc Nb and orthorhombic S₈.", "Our list of phases has no other structure of this formula, so none was compared.", "r²SCAN puts Cu's and Ag's filled d levels too high, so such a compound's gap is typically 0.6 to 1.1 eV too narrow, and can close."], "values": {"formation_energy_eV_per_atom": -0.996, "energy_above_hull_meV_per_atom": 0, "cohesive_energy_eV_per_atom": 4.36, "band_gap_eV": 1.94, "gap_is_direct": false, "least_direct_gap_eV": 1.98, "density_g_per_cm3": 3.41, "volume_Å3_per_atom": 23.58, "magnetic_order": "none", "dimensions_of_bonding": 3, "is_polar": true, "nearest_neighbours_Å": {"Nb–S": 2.28, "Cu–S": 2.31, "K–S": 3.4}, "neighbours": {"K": "9 S at 3.40 to 3.76 Å [2 more S at 4.39 Å]", "Cu1 and Cu2": "4 S at 2.31 to 2.33 Å and 2 Nb at 2.75 to 2.77 Å [CuS₄ tetrahedron, angles 106 to 114°]", "Nb": "4 S (1 at 2.28, 2 at 2.30 and 1 at 2.33 Å) and 4 Cu (2 at 2.75 and 2 at 2.77 Å) [NbS₄ tetrahedron, angles 107 to 114°]", "S1": "1 Nb at 2.28 Å, 1 Cu at 2.33 Å (Nb–S–Cu 73°) and 4 K (1 at 3.42, 1 at 3.48 and 2 at 3.76 Å)", "S2": "3 Cu (1 at 2.32 and 2 at 2.33 Å), 1 Nb at 2.33 Å and 1 K at 3.40 Å", "S3": "1 Nb at 2.30 Å, 2 Cu at 2.31 and 2.32 Å and 2 K at 3.59 Å"}, "shortest_distances_of_other_pairs_Å": {"Cu–Cu": 3.72}, "lowest_mixture_of_other_formulas": [{"formula": "K3Cu3Nb2S8", "space_group": "C2/c", "share_of_atoms": 0.667, "formation_energy_eV_per_atom": -1.124, "structure_is_from": "the Materials Project"}, {"formula": "Cu3NbS4", "space_group": "P-43m", "share_of_atoms": 0.333, "formation_energy_eV_per_atom": -0.715, "structure_is_from": "the Materials Project"}], "energy_above_that_mixture_meV_per_atom": -8}, "structure": {"cell": {"a": 7.448, "b": 18.413, "c": 5.502}, "sites": [["K", "4b", 0.25, 0.1787, 0], ["Cu", "4a", 0, 0, 0.272], ["Cu", "4b", 0.25, 0.3957, 0.2525], ["Nb", "4b", 0.25, 0.3887, 0.7524], ["S", "4b", 0.25, 0.2917, 0.4938], ["S", "4b", 0.25, 0.494, 0.5174], ["S", "8c", -0.0007, 0.1053, 0.4992]], "relaxed_in": "r²SCAN", "before_relaxation": {"source": "a calculated one from the Materials Project", "space_group": "Ama2", "cell": {"a": 7.43, "b": 18.375, "c": 5.546}, "sites": [["K", "4b", 0.25, 0.1824, 0], ["Cu", "4a", 0, 0, 0.267], ["Cu", "4b", 0.25, 0.3913, 0.2459], ["Nb", "4b", 0.25, 0.387, 0.7458], ["S", "4b", 0.25, 0.288, 0.4929], ["S", "4b", 0.25, 0.4919, 0.5087], ["S", "8c", 0.0024, 0.1074, 0.4917]]}}, "notes_on_the_results": {"notes": ["Through its 4 S, Cu1 shares edges with 2 Nb, and corners with 6 Cu (Cu–S–Cu 106 to 114°). Through its 4 S, Cu2 shares edges with 2 Nb, and corners with 4 Cu (Cu–S–Cu 109 to 114°). Through its 4 S, Nb shares edges with 4 Cu. That count leaves out K.", "The relaxed crystal is itself among the listed phases, one from the Materials Project, and the Materials Project or the COD lists a sample in its space group.", "No moments survive from a start with parallel spins.", "The band gap is indirect, from the zone-boundary point k = (0, 1, 0) to a point near k = (0, 0, 0.47). The least direct gap lies at the zone-boundary point k = (0, 0.5, 0.5). Here k is in the reciprocal axes of the conventional cell."]}, "run_times": {"relaxation_and_ground_state": ["r²SCAN single point, 2 runs (16 atoms): 23 s (24 k-points, spin-polarised) and 34 s (135 k-points) on 4 vCPUs (AMD EPYC).", "r²SCAN relaxation (16 atoms, 24 k-points, 4 steps): 22 s on 4 vCPUs (AMD EPYC).", "r²SCAN single point with band energies, 2 runs (16 atoms, 24 k-points): 13 s (bands at 36 k-points) and 16 s (bands at 50 k-points) on 16 vCPUs (AMD EPYC).", "r²SCAN single point with band energies (16 atoms, 24 k-points, bands at 10 k-points): 16 s on 4 vCPUs (AMD EPYC).", "Together these used 14 vCPU-minutes."]}}